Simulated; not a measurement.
{"material": "amorphous Hf₆₇Si₂₅La₈ oxide", "family": "amorphous high-κ oxides", "design": {"base": "Hf", "second": "La", "second_percent": 8, "third": "Si", "third_percent": 25, "fourth": null, "fourth_percent": 0, "nitrogen": 0}, "nominal_atomic_percent": {"Hf": 22.64, "La": 2.7, "O": 66.22, "Si": 8.45}, "method": "One cell of this glass, which learned potentials quenched from the melt and DFT then relaxed. One cell's values scatter about the glass's. Springs kept the hot anions from pairing. So fast a quench leaves more disorder than a real glass has, and the composition may really crystallise or unmix. VASP then calculated the cells in r²SCAN+rVV10 at one k-point, without spin. A cell counts as relaxed if no force is over 0.15 eV/Å. A learned potential proposes how the ions follow a strain or a field, and directions in which it slides are pinned. That can leave one cell's modulus a fifth too high. The moduli are Voigt's averages, an upper bound. Neighbours are counted within 1.32 times the cation's usual distance to its three nearest anions, and their means are over the cations. The mean bond length averages each kind of bond's median. The formation energy is from the elements' crystals and molecules, whose runs had their own cutoff and k-meshes, with no correction. The electrons' responses are plain r²SCAN's. The spectrum is of independent electrons on a finer mesh, with the empty bands raised by HSE06's shift. Tauc's line is fitted where α is 30,000 to 200,000 per cm, and no gap is given where it ends well below the cells' lowest transitions. The index is at 633 nm, from ε∞ in a finite field, with that spectrum's dispersion.", "check_against_measurements": {"summary": "Against measurements on dense films and bulk glasses of oxides and oxynitrides, this method's mean error, and its root-mean-square error in a change, were: density 1% low and 5% (45 cases); Young's modulus 18% low and 21% (29 cases); index 1% high and 3% (34 cases); dielectric constant κ 3% low and 37% (76 cases); Tauc gap 13% low and 23% (31 cases, and 1 with no value). Over amorphous materials of all sorts, they were 1% high and 2% for 50 bond lengths, and 1% high and 13% for 53 coordination numbers. No formation energy or thermal conductivity was compared.", "properties": {"density": {"bar": "met", "least_change_taken_as_resolved": "12%"}, "Young's modulus": {"bar": "missed, with an error in a change of 21% (23% among films), against a bar of 11% and 64% for predicting no change", "least_change_taken_as_resolved": "26%"}, "refractive index": {"bar": "missed, with an error in a change of 4.1% among films, against a bar of 3.5% and 19% for predicting no change", "least_change_taken_as_resolved": "7%"}, "dielectric constant κ": {"bar": "missed, with an error in a change of 37% (45% among films), against a bar of 15% and 90% for predicting no change", "least_change_taken_as_resolved": "57%"}, "Tauc gap": {"bar": "missed, with an error in a change of 23%, against a bar of 9% and 39% for predicting no change", "least_change_taken_as_resolved": "26%"}, "mean bond length": {"bar": "missed, with an error in a change of 2.7% among films, against a bar of 2% and 22% for predicting no change", "least_change_taken_as_resolved": "4%"}, "mean coordination number": {"bar": "missed, with an error in a change of 13% (15% among films), against a bar of 10% and 69% for predicting no change", "least_change_taken_as_resolved": "17%"}}}, "atoms_in_the_cell": {"Hf": 22, "La": 4, "O": 66, "Si": 8}, "density_g_per_cm3": 7.487, "youngs_modulus_gpa": 123.349, "mean_coordination": 5.941, "mean_bond_length_angstrom": 2.087, "formation_energy_ev_per_atom": -3.547, "static_dielectric_constant": 16.28, "refractive_index": 1.965, "tauc_gap_ev": 5.777, "bulk_modulus_gpa": 92.133, "shear_modulus_gpa": 48.302, "electronic_dielectric_constant": 3.765, "hse06_gap_between_levels_at_gamma_ev": 5.481, "failures": [], "structure_from_the_learned_potential": {"cubic_cell_side_angstrom": 10.971, "positions_angstrom": {"Hf": [[2.741, 10.894, 5.376], [5.684, 1.112, 3.653], [7.143, 5.132, 6.842], [1.082, 10.417, 10.18], [4.58, 9.099, 10.858], [1.754, 4.906, 9.104], [10.876, 7.771, 8.556], [0.715, 4.113, 3.923], [10.469, 5.451, 0.621], [8.491, 10.696, 8.738], [6.641, 6.959, 9.435], [5.969, 4.963, 3.589], [3.571, 3.237, 5.4], [8.476, 2.523, 5.632], [4.57, 4.469, 0.535], [4.293, 1.232, 0.167], [6.112, 8.291, 2.535], [0.323, 1.157, 3.701], [6.074, 1.695, 8.255], [8.588, 8.779, 0.238], [10.936, 10.947, 7.104], [3.094, 8.436, 8.073]], "La": [[9.227, 6.637, 4.393], [7.734, 1.98, 0.518], [3.159, 6.961, 3.771], [6.325, 8.963, 5.94]], "O": [[9.033, 4.191, 6.813], [8.542, 10.734, 10.772], [5.69, 1.33, 1.681], [4.334, 5.395, 2.259], [2.199, 0.585, 3.144], [0.778, 6.945, 1.166], [3.097, 2.839, 0.898], [6.77, 2.929, 6.89], [6.468, 8.222, 0.367], [10.189, 2.653, 4.499], [7.925, 8.622, 9.269], [1.214, 9.434, 8.109], [7.384, 6.953, 6.047], [5.46, 5.74, 8.025], [4.314, 8.218, 1.759], [7.808, 1.68, 9.255], [7.728, 9.603, 2.029], [10.878, 5.212, 5.337], [9.263, 1.049, 6.771], [8.66, 6.622, 0.385], [4.232, 1.161, 5.098], [2.934, 0.576, 9.526], [3.699, 9.747, 6.644], [8.745, 4.226, 0.663], [2.708, 8.993, 10.093], [4.994, 3.142, 3.9], [5.424, 10.819, 10.257], [10.082, 6.65, 7.107], [7.321, 6.325, 2.457], [6.737, 10.864, 7.604], [10.495, 5.203, 2.711], [9.76, 0.102, 2.995], [9.878, 8.558, 2.184], [3.849, 7.188, 6.473], [4.144, 2.054, 7.548], [9.689, 9.421, 7.542], [0.758, 2.717, 2.316], [3.601, 10.565, 1.239], [2.579, 4.748, 4.321], [3.113, 4.617, 7.157], [2.209, 2.937, 9.113], [5.093, 4.965, 5.654], [1.791, 6.916, 8.219], [6.295, 5.581, 10.909], [0.819, 3.948, 0.058], [4.943, 8.159, 9.024], [6.58, 4.067, 1.785], [8.509, 8.981, 4.442], [5.819, 9.972, 3.808], [1.349, 9.435, 1.743], [0.797, 7.648, 3.732], [0.467, 4.251, 7.726], [5.409, 2.669, 10.227], [3.071, 9.427, 3.864], [1.088, 1.104, 0.394], [1.794, 2.415, 4.878], [1.868, 0.948, 7.151], [5.532, 7.144, 4.059], [7.635, 4.519, 4.723], [0.016, 6.055, 9.725], [0.66, 10.735, 5.168], [10.658, 0.415, 9.071], [7.451, 1.494, 4.273], [10.579, 8.907, 10.331], [7.888, 5.795, 8.554], [3.402, 5.346, 10.273]], "Si": [[7.555, 5.352, 1.051], [4.276, 5.695, 6.901], [2.749, 1.68, 8.327], [10.4, 5.065, 6.891], [0.508, 8.085, 2.226], [1.439, 2.628, 0.818], [2.63, 10.157, 2.473], [8.967, 9.687, 3.082]]}}, "structure_relaxed_by_dft": {"cubic_cell_side_angstrom": 10.853, "positions_angstrom": {"Hf": [[2.766, 10.81, 5.256], [5.592, 1.146, 3.536], [7.067, 4.967, 6.812], [1.103, 10.291, 10.075], [4.559, 9.163, 10.59], [1.743, 4.902, 9.036], [10.712, 7.702, 8.439], [0.682, 3.959, 3.918], [10.363, 5.45, 0.667], [8.434, 10.599, 8.613], [6.591, 6.879, 9.305], [5.913, 4.967, 3.588], [3.598, 3.132, 5.371], [8.409, 2.428, 5.474], [4.528, 4.503, 0.545], [4.149, 1.354, 0.049], [5.962, 8.267, 2.527], [0.522, 0.998, 3.46], [5.977, 1.59, 8.144], [8.508, 8.73, 0.263], [10.823, 10.806, 6.942], [3.033, 8.339, 7.949]], "La": [[9.179, 6.6, 4.476], [7.609, 2.014, 0.488], [3.017, 6.822, 3.875], [6.103, 8.831, 5.937]], "O": [[8.92, 4.003, 6.778], [8.444, 10.666, 10.664], [5.551, 1.285, 1.553], [4.303, 5.495, 2.252], [2.527, 0.448, 3.085], [0.843, 6.872, 1.267], [3.083, 2.921, 0.942], [6.655, 2.804, 6.711], [6.259, 8.189, 0.389], [10.186, 2.422, 4.427], [7.865, 8.522, 9.185], [1.195, 9.341, 7.994], [7.248, 6.824, 6.063], [5.392, 5.64, 7.996], [4.043, 8.501, 1.844], [7.716, 1.68, 9.092], [7.6, 9.51, 2.028], [10.786, 5.032, 5.372], [9.114, 0.969, 6.683], [8.55, 6.601, 0.39], [4.352, 1.142, 5.142], [2.854, 0.488, 9.319], [3.694, 9.685, 6.611], [8.662, 4.21, 0.711], [2.675, 8.795, 9.957], [4.926, 3.135, 3.802], [5.354, 0.034, 9.899], [9.91, 6.482, 7.063], [7.244, 6.317, 2.472], [6.681, 10.69, 7.457], [10.391, 5.127, 2.745], [9.686, 0.1, 2.896], [9.747, 8.465, 2.179], [3.827, 7.09, 6.396], [4.055, 2.088, 7.458], [9.587, 9.265, 7.416], [0.808, 2.686, 2.262], [3.435, 10.542, 0.949], [2.535, 4.617, 4.331], [3.034, 4.559, 7.144], [2.282, 2.891, 9.198], [5.035, 4.872, 5.623], [1.712, 6.817, 8.027], [6.229, 5.585, 10.818], [0.8, 3.977, 0.056], [4.95, 8.158, 8.807], [6.481, 4.06, 1.785], [8.382, 8.926, 4.445], [5.677, 9.903, 3.736], [1.365, 9.363, 1.843], [0.673, 7.588, 3.825], [0.418, 4.078, 7.796], [5.361, 2.781, 10.112], [3.027, 9.194, 3.97], [1.088, 1.129, 0.367], [1.903, 2.211, 4.736], [1.776, 1.025, 7.027], [5.429, 7.109, 4.047], [7.591, 4.447, 4.676], [0.028, 6.055, 9.663], [0.697, 10.563, 5.033], [10.549, 0.392, 8.937], [7.409, 1.486, 4.032], [10.454, 8.815, 10.244], [7.82, 5.613, 8.537], [3.375, 5.418, 10.166]], "Si": [[7.475, 5.341, 1.076], [4.221, 5.598, 6.873], [2.663, 1.688, 8.219], [10.268, 4.892, 6.909], [0.498, 8.034, 2.293], [1.448, 2.657, 0.756], [2.909, 9.799, 2.381], [8.843, 9.611, 3.08]]}}, "run_times": ["melt and quench on the learned potential PET-MAD-S 1.6 (with VASP's single points, to correct its pressure), 6 runs (98 to 101 atoms): 4,155 to 7,763 s each on 4 vCPUs (AMD EPYC, Intel Xeon).", "r²SCAN+rVV10 relaxation in VASP, 6 runs (98 to 101 atoms): 459 to 1,752 s each on 16 vCPUs (AMD EPYC, Intel Xeon).", "r²SCAN response to a field in VASP, 4 runs (98 to 101 atoms): 1,023 to 2,203 s each on 16 vCPUs (AMD EPYC, Intel Xeon).", "r²SCAN+rVV10 force constants in VASP, 4 runs (98 to 101 atoms): 861 to 1,756 s each on 16 vCPUs (AMD EPYC, Intel Xeon).", "r²SCAN+rVV10 elastic constants in VASP, 5 runs (98 to 101 atoms): 1,393 to 2,506 s each on 16 vCPUs (AMD EPYC).", "HSE06 levels in VASP, 4 runs (98 to 101 atoms): 276 to 369 s each on 16 vCPUs (AMD EPYC, Intel Xeon).", "r²SCAN optical spectrum in VASP, 4 runs (98 to 101 atoms): 641 to 1,029 s each on 16 vCPUs (AMD EPYC).", "r²SCAN+rVV10 elastic constants in VASP, with no result: 1,231 s on 16 vCPUs (AMD EPYC)."]}